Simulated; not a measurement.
{"formula": "BaSm2Sc2O7", "space_group": "P4_2/mnm", "property": "effective masses", "method": {"name": "r²SCAN without spin–orbit coupling or phonons, as the bare bands' conductivity masses, averaged over each edge's carriers at 300 K", "program": "Our DFT code and BoltzTraP2 26.3.1"}, "notes": ["A carrier's mass is the harmonic mean over directions.", "The distance to the next band is the least at one k-point, among the states within 0.1 eV of the edge.", "Real 4f levels, which are left out, can lie within the gap, and then take the place of a band edge.", "Coordinates of k are in the reciprocal axes of the conventional cell.", "The remaining notes are on the crystal's structure and ground state.", "Sm is calculated as trivalent, with its 4f electrons held in the core, so their moment and levels are left out. Its PAW file is pslibrary's, regenerated with an added f projector that was set by agreement with VASP.", "The gap in r²SCAN is usually too narrow, but the 4f levels that are left out, above all Pr's and Tb's, can really lie inside a wide gap, and make the real one narrower still."], "caution": "Some of these results are doubtful; see the notes after them.", "structure": {"cell": {"a": 5.786, "c": 20.086}, "sites": [["Ba", "4f", 0.2391, 0.2391, 0], ["Sm", "8j", 0.2221, 0.2221, 0.1847], ["Sc", "8j", 0.2416, 0.2416, 0.3968], ["O", "4e", 0, 0, 0.0945], ["O", "4e", 0, 0, 0.3683], ["O", "4g", 0.2855, 0.7145, 0], ["O", "8h", 0, 0.5, 0.1157], ["O", "8j", 0.3177, 0.3177, 0.289]], "relaxed_in": "r²SCAN", "starting_structure": "a calculated one from the Materials Project"}, "values": {"electron_mass_mₑ": 0.83, "electron_masses_by_direction_mₑ": {"in the ab plane": 0.56, "along c": 20}, "electron_density_of_states_mass_mₑ": 1.3, "effective_density_of_conduction_states_at_300_K_per_cm3": 3.7e+19, "conduction_bottom_at": "Γ", "distance_to_the_next_conduction_band_eV": 0.0, "hole_mass_mₑ": 3.9, "hole_masses_by_direction_mₑ": {"in the ab plane": 5.3, "along c": 2.5}, "hole_density_of_states_mass_mₑ": 7.7, "effective_density_of_valence_states_at_300_K_per_cm3": 5.3e+20, "valence_top_at": "near k = (0.25, 0.25, 0)", "distance_to_the_next_valence_band_eV": 0.0}, "ground_state": {"method": "r²SCAN", "program": "our DFT code", "energy_above_hull_meV_per_atom": 0, "magnetic_order_without_4f_moments": "none"}, "notes_on_the_results": {"on_the_method": {"known_error": "We have no test on bands as narrow as its holes', whose masses depend strongly on the functional, and whose real carriers often hop as small polarons."}}, "run_times": {"this_property": ["Our DFT code, r²SCAN single point with band energies, 6 runs (48 atoms, 16 k-points): from 30 s (bands at 16 k-points) to 12 min (bands at 320 k-points) on 16 vCPUs, summing to 23 min.", "BoltzTraP2, band interpolation and Boltzmann transport (48 atoms, 18 bands, 382 irreducible k-points): 9 s on 4 vCPUs (AMD EPYC).", "Together these used 6.1 vCPU-hours."]}}